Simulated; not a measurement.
{"formula": "Hf(HPO3)2", "space_group": "P-3m1", "property": "spin–orbit splittings at the band edges", "method": {"name": "r²SCAN with spin–orbit coupling", "program": "dft", "known_error": "In our tests on 11 semiconductors with no atom heavier than tellurium, r²SCAN's split-off energies were typically 5% under the measured ones (in Carrier and Wei, arXiv:cond-mat/0403409), while its gaps are usually too narrow, and its spin splittings have had only one test against measurement (Sakano et al., arXiv:1205.3005)."}, "notes": ["The bands, and so the gap, were made self-consistent with spin–orbit coupling, with no atom moved.", "The crystal has an inversion, which with time reversal keeps every level twofold, so no band's spins are split.", "The remaining notes are on the crystal's structure and ground state.", "The gap in r²SCAN+rVV10 is typically 20 to 30% too narrow, by our tests."], "values": {"r²SCAN_gap_without_the_coupling_eV": 5.5, "r²SCAN_gap_with_the_coupling_eV": 5.46, "valence_top_at": "Γ", "conduction_bottom_at": "Γ", "valence_spin_splitting_meV": 0, "valence_spin_splitting_coefficient_α_eV_Å": 0, "conduction_spin_splitting_meV": 0, "conduction_spin_splitting_coefficient_α_eV_Å": 0}, "structure": {"cell": {"a": 5.433, "c": 5.253}, "sites": [["Hf", "1a", 0, 0, 0], ["H", "2d", "1/3", "2/3", 0.4258], ["P", "2d", "1/3", "2/3", 0.6913], ["O", "6i", 0.1787, 0.8213, 0.7759]], "relaxed_in": "r²SCAN+rVV10", "starting_structure": "a calculated one, made by putting other elements into a structure from the Materials Project or the Crystallography Open Database and relaxing it with the learned potential PET-OMat"}, "ground_state": {"method": "r²SCAN+rVV10", "program": "dft", "energy_above_hull_meV_per_atom": 0, "magnetic_order": "none"}, "notes_on_the_results": {"notes": ["Without the coupling, the conduction edge at Γ has three levels within 481 meV. With it, the second pair of levels there lies 468 meV higher than the first, and the third 631 meV higher. The closest fit to one threefold level has a split-off energy of 305 meV. That doesn't count as a value, since levels so far apart may be unrelated, and fit by chance.", "Without the coupling, the valence edge isn't a threefold level that lies clear of the other bands, so it gets no split-off energy."]}, "run_times": {"this_property": ["r²SCAN single point, 2 runs (11 atoms): 6 s (5×5×5 k-mesh) and 7 s (336 k-points) on 4 vCPUs (AMD EPYC).", "r²SCAN single point with band energies, 2 runs (11 atoms, 5×5×5 k-mesh): 5 s (bands at 3 k-points) and 9 s (bands at 74 k-points) on 4 vCPUs (AMD EPYC).", "r²SCAN+SOC single point with band energies (11 atoms, 5×5×5 k-mesh, with a search for the band edges over many further k-points): 5 s on 16 vCPUs (AMD EPYC).", "Together these used 3.1 vCPU-minutes."]}}